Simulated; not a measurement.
{"formula": "Zn5Se4S", "space_group": "R3m", "property": "point defect", "of": {"defect": "Se vacancy", "site": ["Se", "3a", 0, 0, 0.9495]}, "method": {"name": "DD-RSH-CAM supercell at one k-point, with the atoms held where r²SCAN left them after a search in PBEsol, and corrected for its size", "program": "VASP 6.6.1, with our DFT code for the band gap and the permittivities, and pydefect 0.10.1 for the correction", "known_error": "Seven anion vacancies' levels were 0.2 eV from measured ones on average."}, "notes": ["The remaining notes are on the crystal's structure and ground state.", "The gap in r²SCAN is typically 20 to 30% too narrow, by our tests."], "caution": "Some of these results are doubtful; see the notes after them.", "values": {"host_band_gap_eV": 3.08, "stable_charges": [2, 0, -1, -2], "transition_levels": [{"charges": "+2/0", "above_valence_band_eV": 1.52, "below_conduction_band_eV": 1.55}, {"charges": "0/-1", "above_valence_band_eV": 2.88, "below_conduction_band_eV": 0.19}, {"charges": "-1/-2", "above_valence_band_eV": 2.97, "below_conduction_band_eV": 0.11}]}, "structure": {"cell": {"a": 3.967, "c": 48.6}, "sites": [["Zn", "3a", 0, 0, 0], ["Zn", "3a", 0, 0, 0.1978], ["Zn", "3a", 0, 0, 0.3956], ["Zn", "3a", 0, 0, 0.5988], ["Zn", "3a", 0, 0, 0.7968], ["Se", "3a", 0, 0, 0.1474], ["Se", "3a", 0, 0, 0.5484], ["Se", "3a", 0, 0, 0.7464], ["Se", "3a", 0, 0, 0.9495], ["S", "3a", 0, 0, 0.3476]], "relaxed_in": "r²SCAN", "starting_structure": "a calculated one from the Materials Project"}, "ground_state": {"method": "r²SCAN", "program": "our DFT code", "energy_above_hull_meV_per_atom": 8, "magnetic_order": "none"}, "repeats": [{"of": "the study of a defect in DD-RSH-CAM", "report": ["Our DFT code repeated one DD-RSH-CAM run for each charge that counts, on the structure that was picked from VASP's runs, with its own PAW files. Counting from the valence-band top, it has (+2/0) at 1.51 eV (1.52 eV); (0/−1) at 2.86 eV (2.88 eV); (−1/−2) at 2.87 eV (2.97 eV). VASP's values are in brackets. The gap, the step from the supercell's k-point to the true valence-band top and the permittivity weren't repeated. Our DFT code's orbitals weren't examined, so VASP's runs decide which states count."], "run_times": {"this_calculation": ["Our DFT code, DD-RSH-CAM single point, 6 runs (1 k-point): from 10 min (69 atoms) to 24 min (69 atoms, spin-polarised, charged cell) on 16 vCPUs (AMD EPYC), summing to 86 min.", "pydefect, finite-size charge corrections, 4 runs: 2 to 3 s each on 4 vCPUs (AMD EPYC), summing to 10 s.", "Our DFT code, r²SCAN single point with band energies (10 atoms, 100 k-points, bands at 26 k-points): 17 s on 4 vCPUs (AMD EPYC).", "Together these used 23 vCPU-hours."]}}], "notes_on_the_results": {"notes": ["Charges from +2 to −4 were calculated, in a supercell of 70 atoms whose images lie 10.5 Å apart. There, at one mean-value k-point, away from Γ, VASP relaxed 21 defect structures with PBEsol, and then, with r²SCAN, the best at each charge that the defect held. A relaxation stops, often at its first step in the second functional, once it is predicted to gain under 4 meV more in the first or 8 meV in the second, and that gain is counted. One that runs out of steps may have up to 50 meV left. The size correction (after Kumagai and Oba) uses a static permittivity of 9.3 to 9.4 by axis. Of three sites it is on the one that is lowest at a charge of +2, by 0.00 and 0.02 eV in PBEsol. Its other charges were started only there, and on another site its levels may differ. Of the four sites that Se has, only three were calculated.", "VASP then ran DD-RSH-CAM on six of the defect's structures and on the perfect cell, with the atoms held. Those are the states that were stable in r²SCAN or might become so, and the hybrid hasn't tested any other charge. The valence-band top is the perfect cell's highest level, moved by r²SCAN's step from its k-point to the true top, and the gap of 3.1 eV is DD-RSH-CAM's by our DFT code. DD-RSH-CAM's share of exact exchange falls from 100% at short range to 16% at long range, which is the inverse of the crystal's electronic permittivity, and is half way between at 0.4 Å.", "As the Fermi level rises through the gap, the defect's charge goes from +2 to 0, then −1, then −2. (+2/0) lies 1.52 eV above the valence-band top and 1.55 eV below the conduction-band bottom. It takes more than one electron at once (negative U), and there the charge +1 lies 0.44 eV higher. (0/−1) lies 2.88 eV above the valence-band top and 0.19 eV below the conduction-band bottom. (−1/−2) lies 2.97 eV above the valence-band top and 0.11 eV below the conduction-band bottom.", "Counting from the valence-band top, the study from r²SCAN's energies, in HSE06's gap of 2.5 eV, has (+2/0) at 1.28 eV; (0/−2) at 2.22 eV. That puts (+2/0) 1.18 eV and (0/−2) 0.23 eV below HSE06's conduction-band bottom.", "At a charge of +2, its 4 nearest Zn (at first 2.44 Å away) move about 0.55 Å outwards. At a charge of 0, its 4 nearest Zn (at first 2.44 Å away) move by up to 0.4 Å outwards and 0.6 Å inwards. At a charge of −1, with one unpaired electron and 59% of the atoms' spin on four Zn, its 4 nearest Zn (at first 2.44 Å away) move by 0.4 to 0.7 Å inwards. At a charge of −2, its 4 nearest Zn (at first 2.44 Å away) move by 0.4 to 0.7 Å inwards.", "At a charge of −2, DD-RSH-CAM leaves a force of 0.8 eV/Å, net of any in the perfect cell, on an atom, so that state might gain up to some tenths of an eV by relaxing.", "That near the conduction-band bottom, and at so high a charge, (−1/−2) may not lie in the gap at all, given the error of the correction for the cell's size.", "The charge −1 is stable by only 0.05 eV, which is within this method's error, so it may not be stable at all."]}, "run_times": {"this_property": ["Our DFT code, r²SCAN DFPT permittivity and Born charges with their ground state (10 atoms, 100 k-points, further k-points of its own for the field's response): 42 s on 16 vCPUs (AMD EPYC).", "Our DFT code, RPA@r²SCAN dielectric matrix at one q-point with its ground state (10 atoms, 4 k-points, 921 empty bands, 150 eV screening cutoff): 14 s on 16 vCPUs (AMD EPYC).", "Our DFT code, DD-RSH-CAM single point (10 atoms, 49 k-points): 46 s on 16 vCPUs (AMD EPYC).", "Our DFT code, r²SCAN single point (10 atoms, 49 k-points): 9 s on 4 vCPUs (AMD EPYC).", "Our DFT code, HSE06 single point (10 atoms, 49 k-points): 25 s on 16 vCPUs (AMD EPYC).", "Our DFT code, r²SCAN single point with band energies (10 atoms, 100 k-points, bands at 4 k-points): 13 s on 4 vCPUs (AMD EPYC).", "Our DFT code, r²SCAN DFPT Γ-point phonons, permittivity and Born charges with their ground state (10 atoms, 100 k-points, further k-points of its own for the field's response): 76 s on 16 vCPUs (AMD EPYC).", "pydefect, finite-size charge corrections, 32 runs: 1 to 5 s each on 4 vCPUs, summing to 69 s.", "Its runs, timed or not, include those on the perfect crystal, and the semilocal search for the defect's structures."]}}